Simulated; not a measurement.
{"formula": "Ti3Mn2Ga", "space_group": "P4/mmm", "property": "Bader charges", "method": {"name": "r²SCAN, with Bader's analysis of the density", "program": "our DFT code", "known_error": "In our tests on over 100 crystals, our DFT code's and VASP's mean charges of an element differed by 0.01 e in the median, and by about 0.3 e at most, in perchlorates, where our DFT code's match a calculation with all the electrons."}, "notes": ["Sites are numbered by element in the order of the structure's list, and are given only where an element's atoms differ by 0.05 e or more.", "A Bader charge is not an oxidation state: in a salt it's usually smaller, and in an alloy it also counts how the atoms share the space.", "Our own script averages the atoms' charges, and gives any maximum of the density on a bond between two like atoms of a non-metal or metalloid to those atoms.", "Electrons between the atoms, as in an electride, count as an atom's unless the density has a maximum there."], "values": {"mean_charges_e": {"Ti": 1.17, "Mn": -1.23, "Ga": -1.04}, "charges_of_unlike_sites_e": {"Ti1": 1.24, "Ti2": 1.13}, "mean_basin_volumes_Å3": {"Ti": 10.3, "Mn": 16.8, "Ga": 18.9}}, "structure": {"cell": {"a": 3.042, "c": 9.015}, "sites": [["Ti", "1a", 0, 0, 0], ["Ti", "2g", 0, 0, 0.3131], ["Mn", "2h", 0.5, 0.5, 0.1698], ["Ga", "1d", 0.5, 0.5, 0.5]], "relaxed_in": "r²SCAN", "starting_structure": "a calculated one from the Open Quantum Materials Database"}, "ground_state": {"method": "r²SCAN", "program": "our DFT code", "energy_above_hull_meV_per_atom": 17, "magnetic_order": "none"}, "run_times": {"this_property": ["Our DFT code, r²SCAN single point with Bader charges (6 atoms, 1,024 k-points): 20 s on 4 vCPUs (AMD EPYC)."]}}